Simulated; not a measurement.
{"step": "ZrCp2* → Zr(cyclo[CCHCHCHCH])(Cp)* + H*", "abbreviations": {"Cp": "cyclopentadienyl, C5H5"}, "face": "ZrSi₂(021)", "about": "Part of a network of reactions for the thermal atomic layer deposition of ZrSi2 on itself. The slab was cut from the crystal at rev-vdW-DF2's lattice (a = 3.698, b = 14.789, c = 3.674 Å), and is 8.9 Å thick, with its lowest 56% of atoms held and Si outermost. In rev-vdW-DF2 it had the lowest surface energy, by only 2.8%, of 36 endings of 9 low-index faces that aren't polar, each in its smallest cell, at chemical potentials midway between those of the film's equilibria with its two neighbouring solids. In rev-vdW-DF2's tests of this slab with Cl, CO and an adatom, a finer k-mesh than the energies' moved an energy of adsorption by up to 0.02 eV (1.3%), a wider cell (where the site was the same) by 0.03 eV (2.3%), and more held layers by 0.10 eV (7.1%), where the percentages are of those energies' mean size. By rev-vdW-DF2's static energies this ending would take up more Si even at the film's Si-poor limit, so a lone fragment here binds to a face that would probably be partly covered.", "method": "Plane-wave PAW DFT in our DFT code. rev-vdW-DF2 made the structures and vibrations, from starts that learned potentials proposed, and r²SCAN+rVV10, optB88-vdW and RPBE are single points on those structures. optB88-vdW is close kin to rev-vdW-DF2, so their agreement shows little, and RPBE has no dispersion, so it binds large fragments too weakly. A star marks what is adsorbed. Each fragment is alone in its cell on a clean face, where a film that grows is crowded and rough. Energies are electronic, with no zero-point energy unless they say so. The slab is Zr30Si60, with its lowest 50 atoms held, in a cell of 1.53 nm² by 27.5 Å, with a dipole correction. Its k-mesh is 2×2 shifted for structures and 2×2 shifted for energies, which are extrapolated from a Gaussian smearing of 0.2 eV. Each energy had a search for lower electronic states. rev-vdW-DF2's also tested for a magnet, and the other methods have spin only where it found one. Wavenumbers are with the slab held still, so by the reduced mass the stretch of a bond to one of its atoms is too low, by up to about half where that atom is much the lighter. Reactants and products are each at their lowest found, and apart, from runs that aren't among those timed here. Atoms count as bonded within 1.22 times the sum of their covalent radii plus 0.1 Å, and hollows of different stacking aren't told apart.", "search": "The learned potential PET-MAD began 18 scans and 40 guesses with the bonds half made, and refined the lowest, which it also tried at 24 other places. Another learned potential climbed from 32 copies of the lowest tops. DFT tried 4 of the lowest paths, and a lower one may exist. Moves between sites and conformers are taken to be faster than the step. One calculator jumped between all these structures, which is the likely cause of any warning on its trajectory's energy.", "known_errors": ["Against 15 barriers of small molecules on Ru, Rh, Ir and NiAl, derived from measurements (three are those of functionals that match molecular beams, one of them RPBE), the mean absolute error was 0.41 eV (46% of the mean size) in rev-vdW-DF2, 0.50 (55%) in r²SCAN+rVV10, 0.35 (39%) in optB88-vdW and 0.16 (18%) in RPBE. On average rev-vdW-DF2 put the 7 from the gas 0.56 eV (77%) too low, the 5 splittings on the surface 0.29 eV (31%) too low and the 3 recombinations 0.28 eV (22%) too high. In rev-vdW-DF2, 29 differences between them of over 0.2 eV (0.87 on average) were 58% off, and 86% had the right sign. So rev-vdW-DF2 missed our pass mark (0.2 eV and 25%, with differences under 50% off and 85% right in sign). RPBE met it. Trends between faces are barely tested. No measured case had a halogen, a precursor or a large ligand, or was on Mo or a silicide.", "In all 26 whole reactions that were checked against tabulated enthalpies (of metal halides, carbonyls and RuO₄), all four methods put the way from the gaseous precursor to the film too far uphill, by a mean 1.6 to 1.9 eV a molecule (47% to 57% of the mean size). Their spread doesn't show this error, and how it's shared among the steps is unknown.", "A random 162 steps were searched again on PET-MAD alone, about three times as hard and from another seed. In rev-vdW-DF2 its top was over 0.1 eV lower (about 14% of a typical barrier) in 24, and that much higher in 11. Only 10 of the lower ones were converged saddles that lead to the products, and those were at most 0.5 eV lower.", "As a test of the program alone, VASP made r²SCAN+rVV10 single points on the same structures for 1099 steps of smaller fragments without spin. Its barriers differed from our DFT code's by a mean 0.004 eV (0.6% of their mean size), and by at most 0.03."], "outcome": "The top is a saddle that was converged on DFT's forces, with a negative curvature along its mode. DFT relaxations from its two sides gave the structures before and after it. Those could stop at 0.05 eV/Å, so either may be a shelf and no true minimum.", "top_above_the_reactants_eV": {"rev-vdW-DF2": 0.47, "r²SCAN+rVV10": 0.5, "optB88-vdW": 0.48, "RPBE": 0.52, "range": "0.05 eV, 10% of their mean size (0.03 eV without RPBE)"}, "reaction_energy_eV": {"rev-vdW-DF2": -1.19, "r²SCAN+rVV10": -1.29, "optB88-vdW": -1.15, "RPBE": -0.99, "range": "0.30 eV, 26% of their mean size (0.14 eV without RPBE)", "signs": "agree"}, "rates": {"about": "By transition-state theory, at kT/h over the highest in free energy of the top and the two sides, with no tunnelling, diffusion or count of equivalent paths. Where two fragments meet, a constant is per site, and is to be multiplied by both coverages. The adsorbate's atoms vibrate harmonically on a rigid slab, with imaginary modes and those under 50 cm⁻¹ raised to that, which understates the entropy of what is loosely bound.", "°C": [200, 300, 400], "forward": {"rev-vdW-DF2_zero_point_change_to_the_top_eV": -0.16, "rev-vdW-DF2_prefactor_over_the_top_at_300_°C_per_s": "6.1e+12", "log10_rate_constant_per_s": {"rev-vdW-DF2": [9.4, 10.1, 10.5], "r²SCAN+rVV10": [9.1, 9.8, 10.3], "optB88-vdW": [9.3, 10.0, 10.4], "RPBE": [8.9, 9.6, 10.2], "range": [0.5, 0.5, 0.3], "range_without_RPBE": [0.3, 0.3, 0.2]}}, "backward": {"rev-vdW-DF2_zero_point_change_to_the_top_eV": -0.04, "rev-vdW-DF2_prefactor_over_the_top_at_300_°C_per_s": "1.5e+13", "log10_rate_constant_per_s": {"rev-vdW-DF2": [-4.0, -1.0, 1.2], "r²SCAN+rVV10": [-5.5, -2.2, 0.1], "optB88-vdW": [-3.8, -0.8, 1.3], "RPBE": [-2.5, 0.3, 2.2], "range": [3.0, 2.5, 2.1], "range_without_RPBE": [1.7, 1.4, 1.2]}}}, "in_rev-vdW-DF2": {"apart": {"ZrCp2*": "Zr to 2 Si and 2 Zr", "Zr(cyclo[CCHCHCHCH])(Cp)*": "Zr to 2 Si and 1 Zr; C to 1 Si and 1 Zr", "H*": "H to 1 Si and 1 Zr"}, "along_the_path": {"before": {"eV_against_the_top_on_the_structures_mesh": -0.43, "parting_C6–H7_Å": 1.12, "bonded": "Zr to 2 Si and 2 Zr; C to 1 Zr; H to 1 Zr"}, "top": {"eV_against_the_top_on_the_structures_mesh": 0.0, "parting_C6–H7_Å": 1.89, "bonded": "Zr to 2 Si and 2 Zr; C to 1 Zr; H to 1 Si"}, "after": {"eV_against_the_top_on_the_structures_mesh": -0.35, "parting_C6–H7_Å": 2.45, "bonded": "Zr to 2 Si and 2 Zr; C to 1 Zr; H to 1 Si"}}, "at_the_top": {"bonds_to_the_slab_Å": {"Zr1–Si(s)": [2.78, 2.78], "Zr1–Zr(s)": [3.56, 3.72], "C6–Zr(s)": [2.34], "H7–Si(s)": [1.53]}, "own_bonds_Å": {"Zr1–C2": 2.54, "Zr1–C4": 2.45, "C2–C4": 1.41, "Zr1–C6": 2.35, "C4–C6": 1.45, "Zr1–C8": 2.45, "C6–C8": 1.45, "Zr1–C10": 2.54, "C2–C10": 1.42, "C8–C10": 1.41, "Zr1–C12": 2.53, "Zr1–C14": 2.5, "C12–C14": 1.42, "Zr1–C16": 2.5, "C14–C16": 1.43, "Zr1–C18": 2.53, "C16–C18": 1.42, "Zr1–C20": 2.55, "C12–C20": 1.42, "C18–C20": 1.42}, "bader_charge_e": -0.33, "bader_charges_e": {"Zr1": 1.7, "C2": -0.15, "C4": -0.17, "C6": -0.52, "C8": -0.17, "C10": -0.15, "C12": -0.15, "C14": -0.15, "C16": -0.15, "C18": -0.15, "C20": -0.17}, "work_function_eV": {"clean": 4.93, "with_it": 4.06}, "d_band_centre_of_the_bonded_atoms_when_clean_eV": 1.3, "largest_move_of_a_slab_atom_Å": 0.31, "wavenumbers_cm-1": "391i 44 57 62 85 90 117 143 148 203 248 294 300 308 343 397 550 586 592 601 652 759 783 783 786 797 826 826 829 835 842 872 876 886 991 1001 1006 1026 1037 1043 1050 1107 1117 1139 1237 1262 1340 1351 1353 1392 1395 1413 1421 1796 3111 3114 3117 3125 3127 3130 3135 3141 3153", "structure_Å": "Zr1 0.00 0.00 2.07; C2 -1.77 -0.91 3.65; H3 -2.14 -0.37 4.51; C4 -2.28 -0.84 2.33; H5 -3.13 -0.23 2.03; C6 -1.51 -1.69 1.45; H7 -2.63 -2.95 0.60; C8 -0.57 -2.36 2.33; H9 0.13 -3.13 2.03; C10 -0.70 -1.86 3.65; H11 -0.12 -2.16 4.51; C12 0.52 2.32 2.94; H13 -0.11 3.16 2.65; C14 0.33 1.47 4.06; H15 -0.47 1.55 4.80; C16 1.39 0.52 4.08; H17 1.54 -0.26 4.83; C18 2.23 0.78 2.97; H19 3.14 0.24 2.70; C20 1.70 1.89 2.27; H21 2.16 2.39 1.42; Zr(s) 1.05 1.17 -1.30; Zr(s) -1.33 -1.49 -0.87; Si(s) 1.41 -1.35 0.09; Si(s) -1.50 1.24 0.09; Si(s) -3.23 -3.62 -0.63"}}, "notes": ["Whatever has over nine atoms other than H is in a wider cell than the rest. Each energy is taken against its own cell's clean slab."], "run_times": ["a search for a fragment's poses with the learned potential PET-MAD (111 atoms): 997 s on 16 vCPUs (AMD EPYC).", "a search for a step's saddles with the learned potential PET-MAD (111 atoms): 1,270 s on 16 vCPUs (Intel Xeon).", "rev-vdW-DF2 search for a saddle and its ends in our DFT code, with the learned potential PET-MAD choosing the steps (111 atoms): 4,089 s on 16 vCPUs (Intel Xeon).", "rev-vdW-DF2 relaxation of a slab in our DFT code (90 atoms): 52 s on 16 vCPUs (AMD EPYC).", "rev-vdW-DF2 single point on a slab in our DFT code, with a search for lower electronic states, 3 runs (90 to 111 atoms): 38 to 299 s each on 16 vCPUs (AMD EPYC, Intel Xeon).", "r²SCAN+rVV10 single point on a slab in our DFT code, with a search for lower electronic states, 2 runs (90 to 111 atoms): 129 to 242 s each on 16 vCPUs (AMD EPYC, Intel Xeon).", "optB88-vdW single point on a slab in our DFT code, with a search for lower electronic states, 2 runs (90 to 111 atoms): 42 to 62 s each on 16 vCPUs (AMD EPYC, Intel Xeon).", "RPBE single point on a slab in our DFT code, with a search for lower electronic states, 2 runs (90 to 111 atoms): 39 to 46 s each on 16 vCPUs (AMD EPYC, Intel Xeon).", "searches for saddles and their ends with a learned potential, and not DFT (111 atoms): 9 s on one shared H100.", "rev-vdW-DF2 force constants of an adsorbate by finite differences in our DFT code, 4 runs (111 atoms): 606 to 1,785 s each on 16 vCPUs (AMD EPYC, Intel Xeon)."]}